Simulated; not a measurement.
{"formula": "Y5Ru2", "space_group": "C2/c", "property": "Mössbauer parameters", "of": {"nucleus": "99Ru"}, "method": {"name": "r²SCAN", "program": "dft", "known_error": "In our tests its isomer shifts missed 11 measured ones by 0.06 mm/s on average, of a range of 1.9."}, "notes": ["The parameters are for atoms at rest. Velocities are for the γ ray of 89.4 keV. The coupling is eQVzz, for the excited level's tabulated quadrupole moment Q of +231 mb (Stone, IAEA, INDC(NDS)-0833, 2021).", "The isomer shift is against Ru metal, from the density at the nucleus by a straight line that is fitted to the measured shifts of 11 sites. Four of those are complex ions, which we calculated in salts of our own choice. We haven't compared this nucleus's calculated couplings with measured ones."], "values": {"sites": {"Ru": {"isomer_shift_mm_per_s": 0.26, "quadrupole_coupling_mm_per_s": 0.41, "Vzz_1e21_V_per_m2": 5.31, "asymmetry": 0.7, "Vzz_axis": "at 13° to its shortest bond (to Y)"}}}, "structure": {"cell": {"a": 15.845, "b": 6.387, "c": 7.27, "beta": 97.19}, "sites": [["Y", "4e", 0, 0.0765, 0.25], ["Y", "8f", 0.0935, 0.3904, 0.9115], ["Y", "8f", 0.2156, 0.0758, 0.3153], ["Ru", "8f", 0.1113, 0.2163, 0.5765]], "relaxed_in": "r²SCAN", "starting_structure": "a calculated one from the Materials Project"}, "ground_state": {"method": "r²SCAN", "program": "dft", "energy_above_hull_meV_per_atom": 0, "magnetic_order": "none"}, "notes_on_the_results": {"notes": ["By Löwdin's projections, Ru's d orbitals hold 7.67 electrons, and dxy + dx²−y² − (dxz + dyz)/2 − dz² is −0.01, with z along the axis of Vzz. These counts move charge from anions to cations, so they compare only between sites with like neighbours, and to about 0.03 electron. A positive imbalance makes Vzz more positive, but uneven p orbitals, which aren't counted, often outweigh it."]}, "run_times": {"this_property": ["r²SCAN single point with electric field gradients, 2 runs (14 atoms): 17 s (240 k-points) and 29 s (540 k-points) on 16 vCPUs (AMD EPYC).", "r²SCAN single point (14 atoms, 240 k-points): 28 s on 16 vCPUs (AMD EPYC).", "Together these used 20 vCPU-minutes."]}}